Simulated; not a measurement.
{"material": "amorphous SiO₂/largely crystalline HfO₂ with an oxide layer of Eu, at 3.6×10¹⁴ cations/cm²", "family": "thinner and thicker dipole layers between amorphous silica and largely crystalline hafnia", "design": {"dopant": "Eu", "codopant": null, "share": 50, "cations": 4}, "added_cations_1e14_per_cm2": {"Eu": 3.63}, "method": "Learned potentials made this structure. NEP89 quenched the two films, and PET-MAD relaxed them, and then, with every mass set to 25 u, melted the middle of the stack at 5000 K, held it at 3200 K for 4.5 ps, cooled it to 1400 K in 9 ps and then to 100 K, and relaxed it. r²SCAN in VASP at 420 eV (PAW, Γ point, dipole correction) then relaxed it for up to 12 steps, towards 0.12 eV/Å. Atoms tagged 0 stayed where the potentials put them, and those tagged 2 moved as one body. A threshold shift is the vacuum step of a blank, which is the same stack with a layer of HfO₂, less this stack's. The learned potential is poor for open 4f shells, so it melted Y in place of Eu, and only the DFT relaxation tells the two apart. There Eu is trivalent, with its 4f electrons held in the core, so their levels are left out of the gap. Our DFT code has no PAW file of Eu, Gd or Yb with 4f in the core, so VASP calculated these cells. The undoped ones are our DFT code's. The blank's layer has as many cations as this one. What HSE06 adds to the blank is taken from a blank with eight. No cell was tested for whether bonds still join the silica to the hafnia.", "check_against_measurements": "At this dose the method failed its check. With La, Al and Y, mean shifts from the blank were 0.165 V off, where predicting no shift gives 0.166, though the three came out in the measured order. From the stack with no layer, which wasn't the check's zero, they were 0.05 V off. The measured values were interpolated or scaled from other doses, and the other elements and quantities are unchecked at this one. No measured shift was compared for Eu.", "limits": "There is no silicon channel, gate metal or fixed charge, and the layer was put at the interface by hand. The potentials have no explicit long-range electrostatics. PET-MAD's energies favour large dipoles more than r²SCAN's do, so it probably exaggerates differences between layers. The slab's free faces can set its gap. The melt's height is fixed by an assumed volume for each oxide, which the added thickness mostly repeats.", "note": "This is one small glass. Its step scatters from glass to glass by 0.6 to 1.2 V, depending on the layer, so only the mean of many is a prediction. A state's shares are of its weight inside VASP's PAW spheres, and another division would give other shares.", "zero_of_the_shifts": "The blank only adds HfO₂ to HfO₂, which should shift nothing, yet its vacuum step lies 0.21 ± 0.05 V from that of the stack with no layer, for an unknown cause. So the zero of these shifts is unsure by about that much, and those from the blank were mostly more negative than the measured ones.", "threshold_shift_of_all_cells_V": {"mean": -0.26, "standard_error": 0.078, "cells": 127, "mean_from_the_stack_with_no_layer": -0.049}, "r2SCAN": {"vacuum_step_hafnia_less_silica_eV": -2.347, "slab_gap_eV": 3.965, "highest_filled_state_shares": {"O": 0.92, "Si": 0.0, "Hf": 0.06, "Eu": 0.02}, "lowest_empty_state_shares": {"O": 0.15, "Si": 0.0, "Hf": 0.85, "Eu": 0.0}, "threshold_shift_V": 0.453, "largest_force_left_eV_per_angstrom": 0.07, "dopants": {"Eu": {"effective_coordination_number": 4.95, "oxygen_bond_angstrom": 2.284, "share_of_its_oxygens_on_Si": 0.32, "share_of_its_oxygens_on_Hf": 0.79}}, "Si_O_Si_bridges": 44, "oxygens_on_one_Si": 8, "O_O_bonds": 0}, "structure_from_the_learned_potentials": {"cell_angstrom": [10.5, 10.5, 28.0], "elements": "O O O Si O Si O Si O O O Si Si O Si O Si O O Si O O O Si Si O O O Si Si O Si O Si O Si O Si O Si O O Si O Si O O O O Si O O O O O O O O O O Si O Si O Si O O O O O Si O O O O O Hf O Hf Hf Hf Hf O O O O Hf O O Hf O O Hf O O Hf O O Hf O O O Hf O O O O Hf O Hf Hf O O O Hf O Hf O Hf O Hf O O Hf O O O O O O O O O O Hf Hf O Hf O Hf O O Hf O O Eu O O Eu O O O Eu Eu", "tags": "0001011001011100000101101101110001101010100110110100101011000011010100011111211122112121222222122211211121212212221112121112222121121121221221121111111111", "positions_angstrom": [[5.747, 2.725, 7.778], [1.735, 3.892, 5.809], [0.318, 4.396, 7.956], [6.152, 3.135, 9.305], [6.294, 5.914, 7.638], [3.4, 3.438, 10.879], [2.113, 3.855, 9.93], [0.259, 4.372, 6.329], [9.318, 0.576, 5.548], [8.607, 5.536, 12.366], [5.131, 6.697, 5.542], [0.342, 8.691, 11.795], [1.012, 4.882, 9.353], [8.338, 1.522, 12.224], [8.843, 1.992, 6.208], [10.344, 5.91, 5.925], [7.461, 5.685, 8.74], [9.013, 8.357, 6.188], [1.593, 8.544, 7.912], [5.934, 8.979, 11.677], [6.5, 4.325, 5.587], [5.596, 8.94, 10.066], [9.627, 9.744, 11.991], [5.953, 2.95, 6.189], [1.691, 7.887, 9.353], [7.312, 8.108, 11.967], [3.918, 0.04, 8.775], [10.364, 5.191, 10.487], [10.228, 5.708, 12.018], [4.27, 8.962, 9.142], [9.634, 3.344, 5.718], [9.035, 6.769, 6.39], [1.346, 0.962, 8.58], [2.329, 4.88, 13.454], [3.272, 1.92, 11.369], [6.416, 5.857, 6.009], [0.437, 8.393, 10.199], [2.049, 9.017, 6.429], [6.616, 1.905, 10.255], [10.226, 0.905, 8.611], [7.216, 6.345, 10.181], [4.352, 7.884, 7.881], [3.193, 3.701, 6.538], [1.751, 6.298, 9.137], [7.347, 6.498, 11.778], [0.735, 9.336, 5.572], [3.052, 8.402, 10.053], [6.223, 5.853, 12.746], [9.304, 1.963, 7.777], [6.744, 1.532, 11.843], [8.743, 6.346, 7.962], [9.842, 10.011, 7.884], [2.209, 3.835, 14.705], [4.4, 3.028, 5.624], [10.434, 7.253, 12.397], [3.531, 5.275, 7.018], [4.814, 3.761, 10.048], [3.277, 4.4, 12.215], [7.236, 1.981, 5.873], [2.794, 10.474, 6.537], [9.833, 9.723, 6.284], [7.792, 6.409, 5.434], [9.708, 0.834, 11.749], [6.159, 2.624, 12.855], [3.943, 6.858, 6.645], [9.899, 1.111, 10.174], [7.516, 4.09, 9.057], [0.763, 4.91, 12.942], [2.828, 7.73, 5.831], [3.059, 2.506, 7.66], [2.815, 0.906, 7.889], [6.127, 0.042, 12.09], [2.141, 3.0, 18.846], [2.969, 6.276, 13.981], [5.656, 5.682, 18.529], [10.488, 10.345, 17.838], [0.403, 5.661, 22.135], [2.376, 0.479, 18.201], [5.6, 4.363, 16.985], [9.16, 9.233, 16.841], [2.154, 8.326, 21.031], [7.402, 5.662, 22.135], [9.126, 2.466, 18.724], [9.136, 3.171, 14.855], [7.404, 6.914, 20.552], [7.609, 10.417, 17.409], [9.152, 8.325, 21.034], [0.588, 2.502, 16.665], [7.401, 4.19, 20.748], [5.65, 3.074, 21.037], [0.402, 9.44, 20.748], [9.151, 4.514, 22.563], [7.404, 0.409, 22.141], [7.4, 1.663, 20.56], [3.523, 5.479, 17.183], [0.403, 0.408, 22.142], [5.657, 9.762, 22.563], [2.153, 4.512, 22.565], [0.585, 1.559, 18.481], [9.164, 5.528, 18.712], [7.405, 9.443, 20.744], [5.759, 8.162, 18.826], [7.506, 6.621, 18.379], [7.03, 2.813, 16.773], [5.648, 1.706, 22.514], [7.557, 7.95, 16.824], [2.151, 6.954, 22.503], [3.968, 6.999, 18.414], [5.652, 6.957, 22.505], [3.901, 5.662, 22.133], [4.881, 6.85, 14.017], [3.899, 4.188, 20.745], [9.15, 9.76, 22.566], [9.154, 1.704, 22.514], [10.472, 1.588, 14.823], [9.16, 8.104, 18.858], [3.9, 1.738, 18.442], [2.15, 1.702, 22.516], [5.862, 9.14, 17.008], [5.65, 4.516, 22.559], [2.23, 3.992, 16.686], [2.081, 7.706, 18.891], [3.85, 8.552, 17.139], [2.15, 3.071, 21.04], [0.402, 6.913, 20.55], [3.903, 6.914, 20.55], [2.155, 9.76, 22.561], [3.998, 2.907, 16.826], [9.155, 6.955, 22.507], [5.308, 0.463, 17.893], [0.279, 7.958, 16.694], [0.402, 1.662, 20.558], [0.712, 5.194, 17.208], [1.677, 9.281, 12.414], [9.15, 3.074, 21.039], [0.262, 6.798, 18.392], [3.9, 1.663, 20.558], [5.655, 8.326, 21.031], [5.625, 2.893, 18.957], [3.905, 0.409, 22.141], [3.907, 9.442, 20.747], [7.471, 5.3, 16.776], [7.164, 1.617, 18.322], [0.402, 4.188, 20.748], [4.789, 8.293, 12.57], [7.191, 4.065, 13.975], [9.514, 10.479, 15.289], [1.83, 0.55, 14.995], [2.541, 0.59, 12.88], [0.378, 1.43, 12.756], [5.486, 8.248, 15.245], [5.474, 5.013, 15.083], [9.199, 4.007, 16.997], [1.921, 9.506, 16.673]]}, "structure_after_r2SCAN": {"cell_angstrom": [10.5, 10.5, 28.0], "elements": "O O O Si O Si O Si O O O Si Si O Si O Si O O Si O O O Si Si O O O Si Si O Si O Si O Si O Si O Si O O Si O Si O O O O Si O O O O O O O O O O Si O Si O Si O O O O O Si O O O O O Hf O Hf Hf Hf Hf O O O O Hf O O Hf O O Hf O O Hf O O Hf O O O Hf O O O O Hf O Hf Hf O O O Hf O Hf O Hf O Hf O O Hf O O O O O O O O O O Hf Hf O Hf O Hf O O Hf O O Eu O O Eu O O O Eu Eu", "tags": "0001011001011100000101101101110001101010100110110100101011000011010100011111211122112121222222122211211121212212221112121112222121121121221221121111111111", "positions_angstrom": [[5.747, 2.725, 7.778], [1.735, 3.892, 5.809], [0.318, 4.396, 7.956], [6.138, 3.157, 9.291], [6.294, 5.914, 7.638], [3.39, 3.483, 10.813], [2.079, 3.896, 9.912], [0.259, 4.372, 6.329], [9.318, 0.576, 5.548], [8.523, 5.546, 12.339], [5.131, 6.697, 5.542], [0.277, 8.715, 11.806], [0.969, 4.913, 9.347], [8.277, 1.549, 12.193], [8.843, 1.992, 6.208], [10.344, 5.91, 5.925], [7.461, 5.685, 8.74], [9.013, 8.357, 6.188], [1.593, 8.544, 7.912], [5.907, 8.996, 11.616], [6.5, 4.325, 5.587], [5.627, 8.959, 10.005], [9.569, 9.779, 11.985], [5.953, 2.95, 6.189], [1.684, 7.92, 9.366], [7.268, 8.129, 11.971], [3.918, 0.04, 8.775], [10.267, 5.219, 10.426], [10.133, 5.729, 11.956], [4.275, 8.968, 9.12], [9.634, 3.344, 5.718], [9.035, 6.769, 6.39], [1.346, 0.962, 8.58], [2.259, 4.925, 13.35], [3.284, 1.946, 11.237], [6.416, 5.857, 6.009], [0.443, 8.468, 10.21], [2.049, 9.017, 6.429], [6.569, 1.908, 10.225], [10.226, 0.905, 8.611], [7.189, 6.376, 10.158], [4.352, 7.884, 7.881], [3.193, 3.701, 6.538], [1.715, 6.331, 9.18], [7.286, 6.522, 11.752], [0.735, 9.336, 5.572], [3.061, 8.42, 10.05], [6.12, 5.896, 12.677], [9.304, 1.963, 7.777], [6.683, 1.533, 11.805], [8.743, 6.346, 7.962], [9.842, 10.011, 7.884], [2.112, 3.899, 14.608], [4.4, 3.028, 5.624], [10.31, 7.274, 12.353], [3.531, 5.275, 7.018], [4.811, 3.829, 10.01], [3.256, 4.42, 12.167], [7.236, 1.981, 5.873], [2.794, 10.474, 6.537], [9.833, 9.723, 6.284], [7.792, 6.409, 5.434], [9.654, 0.865, 11.716], [6.032, 2.595, 12.805], [3.943, 6.858, 6.645], [9.854, 1.117, 10.15], [7.516, 4.09, 9.057], [0.706, 4.93, 12.827], [2.828, 7.73, 5.831], [3.059, 2.506, 7.66], [2.815, 0.906, 7.889], [6.074, 0.047, 12.06], [2.023, 3.133, 18.652], [2.848, 6.352, 13.848], [5.528, 5.866, 18.372], [10.339, 10.461, 17.674], [0.271, 5.817, 21.905], [2.238, 0.622, 18.021], [5.437, 4.514, 16.868], [9.027, 9.394, 16.624], [2.022, 8.481, 20.801], [7.27, 5.818, 21.905], [8.984, 2.601, 18.509], [9.112, 3.273, 14.679], [7.272, 7.07, 20.322], [7.482, 10.59, 17.157], [9.02, 8.481, 20.804], [0.503, 2.638, 16.513], [7.269, 4.346, 20.518], [5.518, 3.23, 20.807], [0.27, 9.596, 20.518], [9.019, 4.67, 22.333], [7.272, 0.565, 21.911], [7.268, 1.819, 20.33], [3.405, 5.594, 17.063], [0.271, 0.564, 21.912], [5.525, 9.918, 22.333], [2.021, 4.667, 22.335], [0.462, 1.665, 18.279], [9.034, 5.724, 18.523], [7.273, 9.598, 20.514], [5.642, 8.329, 18.62], [7.369, 6.794, 18.176], [6.869, 2.958, 16.509], [5.515, 1.862, 22.284], [7.427, 8.112, 16.62], [2.019, 7.11, 22.273], [3.844, 7.155, 18.219], [5.52, 7.112, 22.275], [3.769, 5.817, 21.903], [4.758, 6.909, 13.886], [3.767, 4.344, 20.515], [9.018, 9.916, 22.336], [9.022, 1.86, 22.284], [10.457, 1.739, 14.655], [9.014, 8.278, 18.656], [3.776, 1.85, 18.234], [2.018, 1.857, 22.286], [5.746, 9.291, 16.796], [5.518, 4.672, 22.329], [2.115, 4.112, 16.572], [1.947, 7.879, 18.663], [3.754, 8.696, 16.964], [2.018, 3.227, 20.81], [0.27, 7.069, 20.32], [3.771, 7.07, 20.32], [2.023, 9.915, 22.331], [3.875, 3.04, 16.657], [9.023, 7.11, 22.277], [5.193, 0.619, 17.664], [0.079, 8.063, 16.479], [0.27, 1.817, 20.328], [0.635, 5.36, 17.067], [1.598, 9.266, 12.495], [9.018, 3.229, 20.809], [0.122, 6.97, 18.19], [3.767, 1.818, 20.328], [5.523, 8.481, 20.801], [5.501, 3.046, 18.731], [3.773, 0.564, 21.911], [3.775, 9.597, 20.517], [7.304, 5.445, 16.618], [7.033, 1.779, 18.064], [0.27, 4.344, 20.518], [4.698, 8.326, 12.434], [7.058, 4.071, 13.947], [9.496, 10.628, 15.11], [1.803, 0.74, 14.888], [2.625, 0.591, 12.795], [0.361, 1.493, 12.644], [5.34, 8.36, 15.066], [5.28, 5.146, 14.985], [9.122, 4.181, 16.804], [1.782, 9.595, 16.457]]}, "run_times": ["melt and quench of 2 cells with the learned potential PET-MAD, 64 runs (154 atoms): 1,886 to 5,614 s each on 4 vCPUs (AMD EPYC, Intel Xeon).", "r²SCAN relaxation in VASP, 127 runs (154 atoms): 874 to 3,984 s each on 16 vCPUs (AMD EPYC, Intel Xeon).", "HSE06 single point in VASP, 4 runs (154 atoms): 1,485 to 1,872 s each on 16 vCPUs (AMD EPYC, Intel Xeon)."]}